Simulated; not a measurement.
{"formula": "Li3CaZn8", "space_group": "P3m1", "property": "optical response and colour of a metal", "method": {"name": "r²SCAN", "program": "dft", "known_error": "In our tests on 21 metals, its reflectance near 633 nm missed the measured one by 4 percentage points in the median, but by 19 to 28 in copper, TiN and AuAl₂, and in an earlier test by 38 in VN."}, "notes": ["The spectrum is that of independent particles, without local fields or spin–orbit coupling. The free electrons' damping isn't calculated, but taken as 0.1 eV. The transitions between bands are smeared by 0.1 eV, and their lifetimes, which would smooth peaks and dips, are left out.", "A reflectance is a flat surface's at normal incidence, and the colour is that of its mirror reflection in daylight. They and ε are means over polarisations. The film is free-standing and has that mean ε, and the sunlight is AM1.5G. The sphere is far smaller than the wavelength, and a value for a range is a mean over photon energy.", "The lowest plasmon is taken as the first energy at which ε₁ rises through zero with an ε₂ under 2, or under 5 if that zero is sharp. The strongest peak of energy loss can lie far higher. Over 8 eV ε₁ often grazes zero, so the plasmon can be many eV wide, and another zero could have counted. Its energy hasn't been tested against measurement."], "values": {"unscreened_plasma_energy_of_free_electrons_eV": 4.33, "least_unscreened_plasma_energy_over_polarisations_eV": 4.15, "polarisation_of_plasmon_and_onset": "along c", "lowest_plasmon_eV": 11.85, "interband_onset_eV": null, "reflectance_percent": {"450 nm": 71, "550 nm": 70, "633 nm": 71, "650 nm": 71}, "permittivity_at_633_nm": {"ε1": -16, "ε2": 21}, "interband_ε2": {"0.5 eV": 138, "0.75 eV": 105, "1 eV": 47, "1.25 eV": 32, "1.5 eV": 30, "2 eV": 20, "3 eV": 8.3, "5 eV": 3.1}, "plasmonic_quality_−ε1/ε2_at_633_nm": 0.77, "colour_CIELAB": {"L*": 87, "a*": 0, "b*": 0, "C*": 0}, "sunlight_absorbed_by_an_opaque_piece_percent": 26, "daylight_through_a_10_nm_film_percent": 21, "width_of_hyperbolic_range_eV": 0.0, "absorption_of_a_small_sphere_in_water_um2_per_um3": {"400 to 700 nm": 14, "700 to 1350 nm": 3.4}, "mean_interband_ε2_from_800_to_2500_nm": 65}, "structure": {"cell": {"a": 5.173, "c": 8.517}, "sites": [["Li", "1a", 0, 0, 0], ["Li", "1a", 0, 0, 0.3574], ["Li", "1b", "1/3", "2/3", 0.4727], ["Ca", "1b", "1/3", "2/3", 0.8553], ["Zn", "1c", "2/3", "1/3", 0.4166], ["Zn", "1c", "2/3", "1/3", 0.9213], ["Zn", "3d", 0.498, 0.502, 0.1729], ["Zn", "3d", 0.8362, 0.1638, 0.657]], "relaxed_in": "r²SCAN", "starting_structure": "a calculated one from the Alexandria database"}, "ground_state": {"method": "r²SCAN", "program": "dft", "energy_above_hull_meV_per_atom": 32, "magnetic_order": "none"}, "notes_on_the_results": {"notes": ["The free electrons' plasma energy is 4.33 eV (4.1 across c and 4.7 along c). The plasmon is given for light polarised along c, where the crystal conducts best. With the transitions between bands, the lowest plasmon lies at 11.85 eV, where that polarisation's ε₁ rises through zero and ε₂, with the free electrons' part, is 0.45.", "For light polarised along c, the ε₂ of the transitions between bands is already over 1 at 0.3 eV, the lowest energy that is looked at, so no onset is given. A clear window, in which it stays under 1 just above the plasmon, is looked for only where the plasmon lies under 5 eV.", "At 633 nm, depending on the polarisation, it reflects 74% across c and 66% along c, a contrast of 8 points.", "The absorption of a small sphere of it in water has no strong, clear peak between 0.5 and 5 eV, but rises to 171 μm² per μm³ by 5 eV. The sphere's plasmon needs ε₁ near −3.5 and a small ε₂.", "From 0.42 eV to 0.53 eV, ε₁ is negative for one polarisation and positive for another. But to count as hyperbolic it has to be larger in size than ε₂ in both, and no such range is 0.05 eV wide. Within that stretch it comes nearest at 0.46 eV, where ε is 5.1 + 139i across c and −74 + 185i along c."]}, "run_times": {"this_property": ["r²SCAN single point with independent-particle optics (12 atoms, 375 k-points, 124 bands, k·p interpolation between the k-points): 2.5 min on 4 vCPUs (Intel Xeon)."]}}